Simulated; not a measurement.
{"formula": "Ti8C3ON3", "space_group": "R-3m", "property": "Bader charges", "method": {"name": "r²SCAN, with Bader's analysis of the density", "program": "our DFT code", "known_error": "In our tests on over 100 crystals, our DFT code's and VASP's mean charges of an element differed by 0.01 e in the median, and by about 0.3 e at most, in perchlorates, where our DFT code's match a calculation with all the electrons."}, "notes": ["Sites are numbered by element in the order of the structure's list, and are given only where an element's atoms differ by 0.05 e or more.", "A Bader charge is not an oxidation state: in a salt it's usually smaller, and in an alloy it also counts how the atoms share the space.", "Our own script averages the atoms' charges, and gives any maximum of the density on a bond between two like atoms of a non-metal or metalloid to those atoms.", "Electrons between the atoms, as in an electride, count as an atom's unless the density has a maximum there."], "values": {"mean_charges_e": {"Ti": 1.62, "C": -2.02, "O": -1.43, "N": -1.83}, "charges_of_unlike_sites_e": {"Ti1": 1.84, "Ti2": 1.55}, "mean_basin_volumes_Å3": {"Ti": 9.0, "C": 12.7, "O": 9.8, "N": 11.7}}, "structure": {"cell": {"a": 6.042, "c": 14.72}, "sites": [["Ti", "6c", 0, 0, 0.2485], ["Ti", "18h", 0.1652, 0.8348, 0.5824], ["C", "9d", 0.5, 0, 0.5], ["O", "3b", 0, 0, 0.5], ["N", "9e", 0.5, 0, 0]], "relaxed_in": "r²SCAN", "starting_structure": "a calculated one from the Alexandria database"}, "ground_state": {"method": "r²SCAN", "program": "our DFT code", "energy_above_hull_meV_per_atom": 75, "magnetic_order": "none"}, "run_times": {"this_property": ["Our DFT code, r²SCAN single point with Bader charges (15 atoms, 8×8×8 k-mesh): 19 s on 4 vCPUs (AMD EPYC)."]}}